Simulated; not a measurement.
{"formula": "YFe3", "space_group": "R-3m", "property": "relaxed structure and ground state", "method": {"name": "r²SCAN+rVV10", "program": "dft", "in_general": "The crystal is relaxed with density functional theory in a plane-wave PAW code, using r²SCAN+rVV10, with spin. That is r²SCAN, a meta-GGA functional, with the nonlocal rVV10 term for dispersion forces. DFT starts from a learned potential's guess (PET-MAD or PET-OMat) where that lies near the starting structure, and from the starting structure too where the guess goes far. A few collinear magnetic orders are tried wherever a moment survives, and the relaxation keeps the starting symmetry unless such an order lowers it. All this is at 0 K, for perfectly ordered crystals, without zero-point energy, spin–orbit coupling or a Hubbard U.", "caveats": ["In our tests, without rVV10, r²SCAN made most magnetic metals' net moments too large, a few by over half. A weak moment can be several times too large, and even a large one may not be real.", "r²SCAN puts the magnetic metals Cr, Fe and Co too low in energy beside many of their compounds, so one that has been made can seem unstable, most of all where that element is among its competing phases. In our tests, the formation energies of CoSb, Co₂P, Zr₂Co, HfCo₂, FeGe, FeSi and Cr₃Si lay about 0.1 to 0.2 eV per atom above measured ones, but those of Pt's alloys with Cr or Fe (CrPt₃, FePt, FePt₃ and Fe₃Pt) lay about as far below."]}, "notes": ["r²SCAN puts the magnetic metals Cr, Fe and Co too low in energy beside many of their compounds, so one that has been made can seem unstable, most of all where that element is among its competing phases. In our tests, the formation energies of CoSb, Co₂P, Zr₂Co, HfCo₂, FeGe, FeSi and Cr₃Si lay about 0.1 to 0.2 eV per atom above measured ones, but those of Pt's alloys with Cr or Fe (CrPt₃, FePt, FePt₃ and Fe₃Pt) lay about as far below.", "In our tests, without rVV10, r²SCAN made most magnetic metals' net moments too large, a few by over half. A weak moment can be several times too large, and even a large one may not be real."], "structure": {"cell": {"a": 5.164, "c": 24.281}, "sites": [["Y", "3a", 0, 0, 0], ["Y", "6c", 0, 0, 0.1421], ["Fe", "3b", 0, 0, 0.5], ["Fe", "6c", 0, 0, 0.3326], ["Fe", "18h", 0.1654, 0.8346, 0.4137]], "relaxed_in": "r²SCAN+rVV10", "starting_structure": "a calculated one from the Materials Project", "before_relaxation": {"space_group": "R-3m", "cell": {"a": 5.147, "c": 24.315}, "sites": [["Y", "3a", 0, 0, 0], ["Y", "6c", 0, 0, 0.142], ["Fe", "3b", 0, 0, 0.5], ["Fe", "6c", 0, 0, 0.3326], ["Fe", "18h", 0.166, 0.834, 0.4143]]}}, "values": {"volume_Å3_per_atom": 15.58, "density_g_per_cm3": 6.83, "formation_energy_eV_per_atom": 0.015, "cohesive_energy_eV_per_atom": 4.76, "band_gap_eV": 0.0, "magnetic_order": "ferrimagnetic", "net_spin_moment_μB_per_formula_unit": 6.44, "largest_atomic_spin_moment_μB": 2.68}, "notes_on_the_results": {"notes": ["Relaxed YFe₃: space group R-3m, 12 atoms in the primitive cell, 15.58 Å³ per atom, 6.83 g/cm³", "Neighbours: Y1 has 18 Fe (6 at 2.98 and 12 at 3.24 Å) and 2 Y at 3.45 Å. Y2 has 12 Fe (6 at 2.99, 3 at 3.04 and 3 at 3.08 Å) and 4 Y (3 at 3.21 and 1 at 3.45 Å). Fe1 has 6 Fe at 2.57 Å and 6 Y at 3.04 Å [icosahedron]. Fe2 has 9 Fe (3 at 2.45, 3 at 2.46 and 3 at 2.98 Å) and 3 Y at 2.98 Å. Fe3 has 7 Fe at 2.45 to 2.60 Å and 5 Y (2 at 2.99, 1 at 3.08 and 2 at 3.24 Å) [icosahedron].", "Formation energy: 0.015 eV per atom, from hcp Y (space group P6_3/mmc, ferromagnetic in r²SCAN+rVV10, unlike the real metal; the moments lower it by about 40 meV per atom) and ferromagnetic bcc Fe (space group Im-3m).", "Cohesive energy: 4.76 eV per atom, from free atoms. The elements' own are Y 4.34, Fe 4.92. The calculated values leave out spin–orbit coupling, which lowers the cohesive energy of this crystal by 0.05 eV per atom, to 4.71. That estimate has only the changes in the elements' own cohesive energies.", "Magnetism: ferrimagnetic, with a net moment of 6.44 μB per formula unit (μ₀M = 1.204 T). The moments within atomic spheres, whose radii are about 0.4 of each atom's shortest bond and so grow with it, are Y1 −0.40, Y2 −0.52, Fe1 2.54, Fe2 2.68, Fe3 2.66 μB.", "This is the lowest state found from 15 collinear starts. On the structure relaxed from parallel spins, rougher runs with fewer k-points give the states these energies in meV per Fe, by the share of pairs that are opposed: parallel on Fe1, Fe2 and Fe3 with Y2 opposed, 0; none of Fe2–Fe3 at 2.45 Å, none at 2.46 Å and all of Fe1–Fe3 at 2.57 Å, +95; none of Fe2–Fe3 at 2.45 Å, all at 2.46 Å and none of Fe1–Fe3 at 2.57 Å, +117; all of Fe2–Fe3 at 2.45 Å, none at 2.46 Å and none of Fe1–Fe3 at 2.57 Å, +122. The list leaves out further states, from +163 up.", "Band gap (r²SCAN+rVV10): none, so it is a metal. The density of states at the Fermi level, averaged over about 0.1 eV, is 0.59 per eV per atom. Its spin polarisation is 44%, in favour of the minority spin."]}, "run_times": {"this_calculation": ["r²SCAN+rVV10 single point (12 atoms, 64 k-points, spin-polarised): 23 s on 4 vCPUs (AMD EPYC).", "r²SCAN+rVV10 single point, 2 runs (12 atoms, 196 k-points, spin-polarised, light settings): 20 to 25 s each on 16 vCPUs (Intel Xeon).", "r²SCAN+rVV10 relaxation, 5 runs (spin-polarised): from 12 s to 33 s (both of those: 12 atoms, 500 k-points, 4 steps) on 16 vCPUs, summing to 1.9 min.", "r²SCAN+rVV10 single point (12 atoms, 196 k-points, light settings): 11 s on 4 vCPUs (AMD EPYC).", "r²SCAN+rVV10 single point, 16 runs (spin-polarised): from 4 s to 39 s (both of those: 12 atoms, 196 k-points, light settings) on 16 vCPUs, summing to 4.1 min.", "r²SCAN+rVV10 relaxation (12 atoms, 196 k-points, spin-polarised, 3 steps): 46 s on 16 vCPUs (AMD EPYC).", "r²SCAN+rVV10 single point with band energies (12 atoms, 500 k-points, bands at 150 k-points, spin-polarised): 45 s on 16 vCPUs (Intel Xeon).", "Together these used 2.2 vCPU-hours."]}}